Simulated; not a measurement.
{"formula": "LaICl2", "space_group": "P2_1/m", "property": "refractive index and optical absorption", "method": {"name": "r²SCAN+rVV10 by independent particles, moved to HSE06's gap, without excitons, local fields, phonons or spin–orbit coupling", "program": "dft", "known_error": "In our tests on 54 crystals with direct gaps over 1.2 eV, it missed the refractive index measured below the gap by 3% on average, while Abbe numbers were about a quarter too high, and absorption near the edge was often only half the measured."}, "notes": ["If p, d or f levels of I form a band edge, spin–orbit coupling mixes them, which can brighten a weak or forbidden transition, though not one that parity forbids. r²SCAN+rVV10 misplaces the f levels of La, so the transitions from or to them are unreliable.", "The onsets rest on HSE06's gap, which is too narrow in such halides, and leave out excitons, which lower a real edge and so take back part of that error. In our tests on five, that gap lay from 1.5 eV under the measured edge of absorption to 0.3 above it.", "The remaining notes are on the crystal's structure and ground state.", "The gap of a halide in r²SCAN+rVV10 is typically 25 to 35% too narrow, by our tests.", "With spin–orbit coupling a gap in r²SCAN+rVV10 is usually too narrow, so it needn't be nearer the real one than the gap without."], "caution": "Some of these results are doubtful; see the notes after them.", "values": {"refractive_index_at_long_wavelengths": 2.06, "electronic_permittivity": 4.24, "refractive_index_at_589_nm": 2.12, "refractive_index_at_589_nm_by_polarisation": {"along a": 2.07, "along b": 2.14, "perpendicular to the ab plane": 2.15}, "birefringence_at_long_wavelengths": 0.067, "birefringence_at_589_nm": 0.081, "abbe_number": 24, "onset_of_direct_absorption_at_1_per_μm_eV": 4.22, "onset_above_band_gap_eV": 0.14, "onset_of_direct_absorption_at_10_per_μm_eV": 4.45, "direct_absorption_at_589_nm_per_μm": 0, "efficiency_of_an_ideal_solar_cell_0.5_μm_thick_by_direct_absorption_percent": 0.0}, "structure": {"cell": {"a": 7.251, "b": 4.486, "c": 7.936, "beta": 113.79}, "sites": [["La", "2e", 0.1745, 0.25, 0.3397], ["I", "2e", 0.7499, 0.25, 0.9348], ["Cl", "2e", 0.0947, 0.25, 0.6758], ["Cl", "2e", 0.6076, 0.25, 0.4181]], "relaxed_in": "r²SCAN+rVV10", "starting_structure": "a calculated one from the Open Quantum Materials Database"}, "ground_state": {"method": "r²SCAN+rVV10", "program": "dft", "energy_above_hull_meV_per_atom": 0, "magnetic_order": "none"}, "notes_on_the_results": {"notes": ["Every transition is moved up by 0.94 eV, which makes the least direct gap 4.08 eV, as in HSE06. That is also its band gap.", "The transition across r²SCAN+rVV10's least direct gap, at Γ, is forbidden or nearly so: its Kane energy 2|p|²/m is under 0.01 eV. The first transition at that point whose mean Kane energy is 1 eV or more lies 1.95 eV higher.", "The polarisations' onsets lie close together: their spread, from where one reaches 1 per μm to where all do, is 0.08 eV.", "Up to 11 eV, the mean ε₂, smoothed by 0.1 eV, has peaks of 1.8 at 4.6 eV, 6.7 at 7.3 eV and 4.9 at 9.0 eV.", "Spin–orbit coupling, which is left out, narrows the least direct gap by 0.25 eV, and may move the onsets by as much."]}, "run_times": {"this_property": ["HSE06 single point with band energies (8 atoms, 30 k-points, bands at 7 k-points): 8 s on 16 vCPUs (AMD EPYC).", "r²SCAN+rVV10 single point with independent-particle optics (8 atoms, 80 k-points, 108 bands, k·p interpolation between the k-points): 85 s on 4 vCPUs (Intel Xeon).", "r²SCAN+rVV10 single point with independent-particle optics (8 atoms, 80 k-points, 1 k-point for the optics, 42 empty bands): 39 s on 4 vCPUs (Intel Xeon).", "Together these used 10 vCPU-minutes."]}}